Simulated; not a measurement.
{"formula": "LiTcF5", "space_group": "C2/c", "property": "a calculation that gave no result", "of": {"calculation": "magnetocrystalline anisotropy", "settings": {"functional": "r2SCAN", "self-consistent": false}}, "method": {"name": "magnetocrystalline anisotropy, for the crystal as relaxed in r²SCAN", "program": "dft"}, "notes": ["The remaining notes are on the crystal's structure and ground state.", "r²SCAN can choose the wrong magnetic order, or give one to a crystal that really has none."], "caution": "The crystal's structure or ground state is in some doubt; see the notes after the results.", "structure": {"cell": {"a": 8.094, "b": 7.029, "c": 7.651, "beta": 118.65}, "sites": [["Li", "4e", 0, 0.4291, 0.25], ["Tc", "4a", 0, 0, 0], ["F", "4e", 0, 0.9214, 0.25], ["F", "8f", 0.0394, 0.2604, 0.4555], ["F", "8f", 0.2338, 0.4559, 0.8533]], "relaxed_in": "r²SCAN", "starting_structure": "a calculated one from the Alexandria database"}, "ground_state": {"method": "r²SCAN", "program": "dft", "energy_above_hull_meV_per_atom": 19, "magnetic_order": "antiferromagnetic"}, "notes_on_the_results": {"notes": ["The anisotropy is not settled, since second variation couldn't be solved, and self-consistent runs alone aren't made for an order of so low a symmetry. The finest k-mesh has 63 points, with a smearing of 0.05 eV.", "The remaining notes are on the crystal's structure and ground state.", "Without a U, the gap in r²SCAN of a compound with moments on an open d shell can be several times too narrow."]}, "run_times": {"this_calculation": ["r²SCAN single point with force-theorem magnetic anisotropy, stopped by an error (14 atoms, 63 k-points, spin-polarised): 26 s on 16 vCPUs (Intel Xeon).", "r²SCAN single point (14 atoms, 63 k-points, spin-polarised): 12 s on 16 vCPUs (Intel Xeon).", "pymatgen, Ewald sums of magnetic dipoles: 1 s on 4 vCPUs (AMD EPYC).", "Together these used 10 vCPU-minutes."]}}